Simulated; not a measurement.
{"formula": "Ba2ZnH6", "space_group": "Fm-3m", "property": "electric field gradients and quadrupole couplings", "method": {"name": "r²SCAN", "program": "dft", "known_error": "In our tests on 74 crystals, 83 quadrupole couplings of various elements lay typically 10% from the measured ones, and within 25% four times in five, though small ones can be far off."}, "notes": ["The gradients are for atoms at rest. Vzz is the tensor's principal value of largest size. A coupling is the size of eQVzz/h, for the isotope's tabulated quadrupole moment Q (Stone, IAEA, INDC(NDS)-0833, 2021).", "Our tests had no ²H.", "The remaining notes are on the crystal's structure and ground state.", "The gap in r²SCAN is typically 20 to 30% too narrow, by our tests."], "structure": {"cell": {"a": 7.927}, "sites": [["Ba", "8c", 0.25, 0.25, 0.25], ["Zn", "4a", 0, 0, 0], ["H", "24e", 0.2291, 0, 0]], "relaxed_in": "r²SCAN", "starting_structure": "a calculated one from the Alexandria database"}, "values": {"sites": {"Ba": {"Vzz_1e21_V_per_m2": 0.0}, "Zn": {"Vzz_1e21_V_per_m2": 0.0}, "H": {"Vzz_1e21_V_per_m2": 0.17, "asymmetry": 0.0, "Vzz_axis": "along ⟨100⟩ (towards a neighbouring Zn)", "isotope": "2H", "quadrupole_coupling_size_MHz": 0.012, "highest_NQR_line_MHz": 0.009}}}, "ground_state": {"method": "r²SCAN", "program": "dft", "energy_above_hull_meV_per_atom": 38, "magnetic_order": "none"}, "notes_on_the_results": {"notes": ["Among the atoms of H, Vzz lies along 3 different directions."]}, "run_times": {"this_property": ["r²SCAN single point with electric field gradients (9 atoms, 7×7×7 k-mesh): 8 s on 4 vCPUs (Intel Xeon)."]}}